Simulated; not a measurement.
{"series": "Capture at the levels of Mg_B in cubic BN", "what_changes": "the charge", "about": "These values are gathered from the members' own records, and the series may have further members that aren't given here. A pair of members is compared in the methods that have both. The methods disagree on it if two put it in opposite orders, each by more than any stated margin, and it's otherwise too close to tell if one is within that margin. Signs are counted likewise. A percentage is null where the mean size is within the margin. Agreement between methods doesn't show that they're right.", "quantities": [{"quantity": "the level above the valence band, in eV", "methods_and_checks": ["DFT, in supercells of 120 to 224 sites, with the screened hybrid HSE06, r²SCAN with 1/ε∞ of exact exchange (DD-r²SCAN), the middle-range hybrid HISS and plain r²SCAN. Each has its own band edges and its own curves, along the line between the two charges' minima. A small v is a vacancy. HSE06's levels passed their lab check, missing 55 measured ones, mostly in Si, Ge and GaN, by 0.13 eV on average (10% of the gap), while HISS's and r²SCAN's failed it. HSE06's differences within a host missed by 0.14 eV, nearly their own mean size, its only three in oxides were about 0.4 eV too shallow, and no gate oxide or silicon nitride was checked."], "members": [{"member": "(+1/0)", "note": "Its own record has further notes. It's outside the gap in r²SCAN.", "HSE06": 0.07, "DD-r²SCAN": 0.32, "HISS": 0.16, "r²SCAN": -0.09}, {"member": "(0/-1)", "HSE06": 0.62, "DD-r²SCAN": 0.94, "HISS": 0.84, "r²SCAN": 0.38}], "agreement": {"margin": 0.03, "all methods": {"on_each_pair's_order": {"disagree": 0}}, "DD-r²SCAN against HSE06": {"on_each_member's_sign": {"agree": 2, "disagree": 0}, "on_each_pair's_order": {"disagree": 0}, "mean_difference": 0.285, "mean_absolute_difference_as_percent_of_the_mean_size": 82.6, "mean_absolute_difference_in_changes_between_members_as_percent_of_their_mean_size": 12.7}, "HISS against HSE06": {"on_each_member's_sign": {"agree": 2, "disagree": 0}, "on_each_pair's_order": {"disagree": 0}, "mean_difference": 0.155, "mean_absolute_difference_as_percent_of_the_mean_size": 44.9, "mean_absolute_difference_in_changes_between_members_as_percent_of_their_mean_size": 23.6}, "r²SCAN against HSE06": {"on_each_pair's_order": {"disagree": 0}, "mean_absolute_difference_as_percent_of_the_mean_size": 58.0, "mean_absolute_difference_in_changes_between_members_as_percent_of_their_mean_size": 14.5}}}, {"quantity": "the mean of the two charges' relaxation energies, in eV", "methods_and_checks": ["DFT, in supercells of 120 to 224 sites, with the screened hybrid HSE06, r²SCAN with 1/ε∞ of exact exchange (DD-r²SCAN), the middle-range hybrid HISS and plain r²SCAN. Each has its own band edges and its own curves, along the line between the two charges' minima. A small v is a vacancy. These missed their lab check: 20 in HSE06, mostly in GaN, were too large by 0.17 eV on average (53% of their mean), as an offset and not a factor, though changes within a host were good to 28%."], "members": [{"member": "(+1/0)", "note": "Its own record has further notes. HSE06's, DD-r²SCAN's and HISS's rest on an extended curve.", "HSE06": 0.32, "DD-r²SCAN": 0.4, "HISS": 0.53}, {"member": "(0/-1)", "note": "HSE06's, DD-r²SCAN's and HISS's rest on an extended curve.", "HSE06": 0.4, "DD-r²SCAN": 0.5, "HISS": 0.61, "r²SCAN": 0.23}]}, {"quantity": "the classical barrier to capturing a hole, in eV, where the level is in the gap and the curves give one under 2.5", "methods_and_checks": ["DFT, in supercells of 120 to 224 sites, with the screened hybrid HSE06, r²SCAN with 1/ε∞ of exact exchange (DD-r²SCAN), the middle-range hybrid HISS and plain r²SCAN. Each has its own band edges and its own curves, along the line between the two charges' minima. A small v is a vacancy. These missed their lab check: half of 16 in HSE06 were 0.12 to 2.3 eV where the measured activation energy is under 0.09, so a high one doesn't show that the real capture is slow."], "members": [{"member": "(+1/0)", "note": "Its own record has further notes. DD-r²SCAN's and HISS's rest on an extended curve.", "HSE06": 0.05, "DD-r²SCAN": 0.0, "HISS": 0.07}, {"member": "(0/-1)", "note": "HSE06's, DD-r²SCAN's, HISS's and r²SCAN's rest on an extended curve.", "HSE06": 0.07, "HISS": 0.05, "r²SCAN": 0.04}]}]}